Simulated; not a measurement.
{"formula": "Ni3Fe4(PO4)6", "space_group": "P-1", "property": "surface energy and band edges", "of": {"face": "(0 1 0)", "termination": "half a plane of O, with half a plane of O at 0.49 Å and FeO at 0.61 Å beneath it as cut"}, "method": {"name": "r²SCAN+U (U = 2.4 eV on Ni and 2.5 eV on Fe) on a slab, with HSE06 for the band edges that are marked so", "program": "dft", "known_error": "Magnets with a gap are untested, and on ten faces of other crystals ionisation energies were on average 0.8 eV too low in r²SCAN and 0.4 eV off in HSE06, and up to 1.7 and 1.1 too low. No slab in those tests had a U."}, "notes": ["The slab was started in the crystal's magnetic order, and no other was tried at the face.", "The band edges are the crystal's own, and leave out the face's states in the gap.", "The moments are sizes, for each element's outermost atoms, however deep those lie. Each is within a sphere whose radius is about 0.4 of its atom's shortest bond, so a change in that bond at the face changes the value by that alone.", "The cut isn't flat, but goes round some atoms.", "The cut breaks 10.9 Fe–O (2.10 to 2.21 Å) and 3.6 Ni–O (1.99 Å) bonds per nm², for the two new faces together.", "In the slab's middle, the orbitals that have a U started from the crystal's own filling. Near its faces they went on from a thinner slab's, which had started from that too. The free atoms were slightly shaken. The outer ions' other fillings weren't searched, and one may lie lower.", "The slab is bare and stoichiometric. A learned potential (PET-OMat) chose its cut and starting positions, from which r²SCAN+U relaxed it, with its middle held. A reconstruction may have been missed.", "The remaining notes are on the crystal's structure and ground state.", "In our tests on oxides, the gap in r²SCAN with a U missed measured ones by 0.5 eV on average, and was about as often too wide as too narrow.", "r²SCAN+U can choose the wrong magnetic order, or give one to a crystal that really has none."], "caution": "Some of these results are doubtful; see the notes after them.", "structure": {"cell": {"a": 6.327, "b": 7.929, "c": 9.201, "alpha": 104.43, "beta": 108.68, "gamma": 101.24}, "sites": [["Ni", "1a", 0, 0, 0], ["Ni", "2i", 0.2663, 0.8023, 0.2738], ["Fe", "2i", 0.0489, 0.7253, 0.5256], ["Fe", "2i", 0.3902, 0.4521, 0.1202], ["P", "2i", 0.0909, 0.5951, 0.8342], ["P", "2i", 0.2355, 0.1458, 0.7758], ["P", "2i", 0.3974, 0.2254, 0.375], ["O", "2i", 0.022, 0.1907, 0.6692], ["O", "2i", 0.0614, 0.552, 0.6534], ["O", "2i", 0.1177, 0.7876, 0.9246], ["O", "2i", 0.1269, 0.5331, 0.1624], ["O", "2i", 0.2139, 0.9467, 0.7096], ["O", "2i", 0.2347, 0.1939, 0.9508], ["O", "2i", 0.2468, 0.2696, 0.4695], ["O", "2i", 0.2733, 0.0395, 0.2367], ["O", "2i", 0.3066, 0.5338, 0.914], ["O", "2i", 0.3685, 0.7737, 0.5002], ["O", "2i", 0.4541, 0.3695, 0.2982], ["O", "2i", 0.4631, 0.2628, 0.778]], "relaxed_in": "r²SCAN+U (U = 2.4 eV on Ni and 2.5 eV on Fe)", "starting_structure": "a measured one from the Crystallography Open Database", "slab": {"atoms": 222, "thickness_A": 22.0, "surface_cell": {"a": 9.2, "b": 12.65, "gamma": 108.7}}}, "values": {"surface_energy_J_per_m2": 0.71, "ionisation_energy_eV": 7.6, "electron_affinity_eV": 5.17, "ionisation_energy_hse06_eV": 8.39, "electron_affinity_hse06_eV": 4.88, "gap_at_face_eV": 2.25, "filled_surface_states_above_valence_top_eV": 0.18, "tensile_surface_stress_averaged_over_directions_N_per_m": 2.5, "outer_atoms_move_out_from_slab_middle_A": {"O": -0.12}, "moment_within_spheres_of_topmost_atoms_μB": {"Fe": 3.81, "Ni": 1.69}, "their_moment_within_spheres_in_the_crystal_μB": {"Fe": 3.93, "Ni": 1.71}}, "ground_state": {"method": "r²SCAN+U", "program": "dft", "energy_above_hull_meV_per_atom": 0, "magnetic_order": "antiferromagnetic"}, "notes_on_the_results": {"notes": ["In HSE06 the crystal and the slab may have their open shells in different states, so its band edges are less sure."]}, "run_times": {"this_property": ["The learned potential PET-OMat, first guess at the structure, which DFT may not use (74 atoms): 22 s on 4 vCPUs (AMD EPYC).", "The learned potential PET-OMat, screening and relaxations of candidate slabs, 6 runs: from 10 s (at most 96 atoms) to 16 min (at most 200 atoms, 6 faces) on 16 vCPUs, summing to 40 min.", "r²SCAN+U relaxation in a fixed cell, 9 runs (spin-polarised): from 2.2 min (74 atoms, 18 k-points, 6 steps) to 14 min (222 atoms, 4 k-points, cell with vacuum, 7 steps) on 16 vCPUs (AMD EPYC), summing to 59 min.", "r²SCAN+U single point, 12 runs (spin-polarised): from 26 s (74 atoms, 18 k-points) to 7.8 min (222 atoms, 6 k-points, cell with vacuum) on 16 vCPUs (AMD EPYC), summing to 39 min.", "r²SCAN+U single point with band energies, 4 runs (spin-polarised): from 27 s (74 atoms, 12 k-points, bands at 1 k-point) to 20 min (222 atoms, 6 k-points, bands at 14 k-points, cell with vacuum) on 16 vCPUs (AMD EPYC), summing to 52 min.", "HSE06 single point with band energies (74 atoms, 8 k-points, bands at 1 k-point, spin-polarised): 99 s on 32 vCPUs (AMD EPYC).", "HSE06 single point, 3 runs (148 atoms, spin-polarised, cell with vacuum): from 4.7 h (2 k-points) to 5.0 h (4 k-points) on 32 vCPUs, summing to 15 h.", "Together these used 520 vCPU-hours.", "These runs were for 3 cuts of its faces together."]}}